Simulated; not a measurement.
{"formula": "SnS", "space_group": "P-1", "property": "relaxed structure and formation energy", "method": {"name": "r²SCAN+rVV10", "program": "our DFT code", "known_error": "On layered crystals in our tests, it missed measured formation enthalpies by 0.08 eV per atom and volumes by 1.9% on average. Its competing phases and elements may have used one too. Put on one zero, their energies agreed within 0.13 meV per atom in nine of ten, but about one magnetic run in fifty ended in another state."}, "notes": ["The values with spin–orbit coupling rest on a further run, with no atom moved. All the others leave it out. In our tests on six compounds, our DFT code and VASP differed by 0.01 eV per atom on average in the coupling's effect on the formation energy.", "The hull is built from a list of measured and predicted phases of these elements, in the same method. Most of those were relaxed by a learned potential and then loosely by DFT, which in a few left the potential's cell as it was.", "A label such as Sn1 counts that element's sites, in the structure's order.", "The formation energy is relative to grey Sn and orthorhombic S₈."], "caution": "Some of these results are doubtful; see the notes after them.", "structure": {"cell": {"a": 5.819, "b": 5.918, "c": 6.058, "alpha": 77.24, "beta": 77.13, "gamma": 89.79}, "sites": [["Sn", "2i", 0.2207, 0.4695, 0.2477], ["Sn", "2i", 0.2765, 0.0718, 0.7425], ["S", "2i", 0.2009, 0.9203, 0.1925], ["S", "2i", 0.3005, 0.5074, 0.804]], "relaxed_in": "r²SCAN+rVV10", "before_relaxation": {"source": "a calculated one from the Alexandria database", "space_group": "P-1", "cell": {"a": 5.85, "b": 5.92, "c": 6.147, "alpha": 77.5, "beta": 77.29, "gamma": 89.74}, "sites": [["Sn", "2i", 0.2127, 0.4692, 0.2439], ["Sn", "2i", 0.2863, 0.0685, 0.7498], ["S", "2i", 0.2014, 0.931, 0.1964], ["S", "2i", 0.2988, 0.5196, 0.8009]]}}, "values": {"formation_energy_eV_per_atom": -0.505, "energy_above_hull_meV_per_atom": 17, "cohesive_energy_eV_per_atom": 3.78, "band_gap_eV": 0.74, "gap_is_direct": false, "least_direct_gap_eV": 1.31, "density_g_per_cm3": 5.05, "volume_Å3_per_atom": 24.77, "magnetic_order": "none", "formation_energy_with_spin_orbit_eV_per_atom": -0.494, "band_gap_with_spin_orbit_eV": 0.72, "least_direct_gap_with_spin_orbit_eV": 1.28, "dimensions_of_bonding": 2, "is_polar": false, "nearest_neighbours_Å": {"Sn–S": 2.58}, "neighbours": {"Sn1": "4 S (3 at 2.58 to 2.73 and 1 at 3.12 Å) [SnS₄, all to one side, with angles of 82 to 168°; 1 more S at 3.35 Å]", "Sn2": "5 S (3 at 2.61 to 2.72 and 2 at 3.15 to 3.28 Å) [1 more S at 3.75 Å]", "S1": "4 Sn (3 at 2.61 to 2.72 and 1 at 3.15 Å)", "S2": "5 Sn (3 at 2.58 to 2.73 and 2 at 3.12 to 3.28 Å)"}, "shortest_distances_of_other_pairs_Å": {"Sn–Sn": 3.46}, "lowest_mixture_of_other_formulas": [{"formula": "Sn2S3", "space_group": "Pnma", "share_of_atoms": 0.833, "formation_energy_eV_per_atom": -0.523, "structure_is_from": "the Materials Project"}, {"formula": "Sn", "share_of_atoms": 0.167}], "energy_above_that_mixture_meV_per_atom": -69}, "measured": ["Measured on SnS (orthorhombic (GeS-type, Pnma)): band gap 1.16 eV (single crystal, 20 K, x-polarised optical absorption).", "Measured on SnS (Pnma): band gap 1.08 eV (300 K, optical absorption).", "Measured on SnS (orthorhombic, Pnma): band gap 1.1 eV (approximate).", "Measured on SnS (Pnma): cohesive energy 3.53 eV per atom (heats of formation).", "Measured on SnS (Pnma): cohesive energy 682 kJ/mol (heats of formation).", "Measured on SnS (Pnma): cohesive energy 682 kJ/mol, or 3.53 eV per atom (heats of formation).", "Measured on SnS (herzenbergite, Pnma): density 5.197 g/cm³ (calculated from X-ray cell).", "Measured on SnS (orthorhombic, Pnma): density 5.22 g/cm³ (298 K).", "Measured on SnS (herzenbergite, Pnma): density 5.197 g/cm³ (calculated from cell, X-ray).", "Measured on SnS (Pnma): formation enthalpy -100 kJ/mol (298 K).", "Measured on SnS (Pnma): formation enthalpy -100 kJ/mol, or -0.5182 eV/atom (298 K).", "Measured on SnS (orthorhombic alpha, Pnma): smallest direct gap 1.5 eV.", "Measured on SnS (alpha-SnS, orthorhombic Pnma): smallest direct gap 1.39 eV (single crystal, 27 K, spectroscopic ellipsometry).", "Measured on SnS (Pnma): volume 24.19 Å³/atom (diffraction).", "Measured on SnS (Pnma): volume 24.54 Å³/atom (diffraction)."], "notes_on_the_results": {"notes": ["DFT reaches this structure both by itself and after a learned potential has taken the relaxation's first steps. No distortion of lower symmetry was looked for, except any that an order of spins or orbitals brings, so the crystal may be unstable against one.", "Through its 4 S, Sn1 shares edges with 5 Sn, and corners with 5 Sn (Sn–S–Sn 85 to 168°). Through its 5 S, Sn2 shares edges with 5 Sn, and corners with 7 Sn (Sn–S–Sn 85 to 164°).", "The strongest bonds, judged by their lengths, form layers, and the shortest contact between those is Sn–Sn at 3.46 Å.", "The crystal lies 17 meV per atom above another structure of this formula, a measured one (COD 8104281) in space group Pnma. That structure has a formation energy of −0.522 eV per atom and 24.6 Å³ per atom, and is listed with 8 atoms in its primitive cell. On its own mesh of k-points, that structure's gap is 1.1 eV in r²SCAN+rVV10.", "No moments survive from a start with parallel spins.", "The band gap is indirect, from a point near k = (0.42, 0.42, 0.66) to the zone-boundary point k = (0, 0, 0.5). The least direct gap lies at a point near k = (0.31, −0.33, 0.49). Here k is in the reciprocal axes of the conventional cell.", "At its size, the gap in r²SCAN+rVV10 is typically 20 to 40% too narrow, by our tests, and can be under half the real one."]}, "run_times": {"relaxation_and_ground_state": ["The learned potential PET-MAD, first guess at the structure, which DFT may not use (8 atoms): 12 s on 4 vCPUs (AMD EPYC).", "Our DFT code, r²SCAN+rVV10 single point, 3 runs (8 atoms): from 7 s (36 k-points) to 11 s (48 k-points, spin-polarised) on 4 vCPUs (AMD EPYC), summing to 29 s.", "Our DFT code, r²SCAN+rVV10 relaxation, 4 runs (8 atoms): from 7 s (36 k-points, 7 steps) to 27 s (200 k-points, 8 steps) on 16 vCPUs (AMD EPYC), summing to 54 s.", "Our DFT code, r²SCAN+rVV10 single point with band energies, 2 runs (8 atoms, 48 k-points): 7 s (bands at 75 k-points) and 10 s (bands at 191 k-points) on 16 vCPUs (AMD EPYC).", "Our DFT code, r²SCAN+rVV10 single point with band energies (8 atoms, 48 k-points, bands at 30 k-points): 11 s on 4 vCPUs (AMD EPYC).", "Our DFT code, r²SCAN+rVV10+SOC single point with band energies (8 atoms, 36 k-points, bands at 14 k-points): 9 s on 16 vCPUs (AMD EPYC).", "Together these used 25 vCPU-minutes."]}}